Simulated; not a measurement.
{"formula": "Y2NiSb", "space_group": "Pnma", "property": "electric field gradients and quadrupole couplings", "method": {"name": "r²SCAN", "program": "our DFT code", "known_error": "In our tests on 74 crystals, none a known magnet or with a U, 83 quadrupole couplings lay typically 10% from the measured ones, but small ones can be far off, and in four salts with nearly degenerate d orbitals Fe's Mössbauer splittings were mostly 1.6 to 3 times too large."}, "notes": ["The gradients are for atoms at rest. Vzz is the tensor's principal value of largest size. A coupling is the size of eQVzz/h, for the isotope's tabulated quadrupole moment Q (Stone, IAEA, INDC(NDS)-0833, 2021). A site's number counts its element's sites in the structure's order.", "Spin–orbit coupling is left out, which can move the gradients at and beside Sb. In our tests it moved some heavy elements' by next to nothing, and Bi's in Bi₂Se₃ by over half.", "The gradient at Ni is less sure than the known error says. In our repeats of gradients over 0.3 × 10²¹ V/m² that passed our other checks, our DFT code's and VASP's sizes differed by over a quarter at 17 of 48 sites of Ni and 12 of 44 of Ir, against 4% of all others.", "The gradients are those of the magnetic state, whose order, uneven filling of the orbitals or slight distortion can give a site a gradient or an asymmetry that the structure's symmetry forbids. Where it makes a site's atoms differ, the largest is given. An NQR line leaves out the hyperfine field of that order, which would split it."], "caution": "Some of these results are doubtful; see the notes after them.", "values": {"sites": {"Y1": {"Vzz_1e21_V_per_m2": -3.74, "asymmetry": 0.74}, "Y2": {"Vzz_1e21_V_per_m2": 5.65, "asymmetry": 0.84}, "Ni": {"Vzz_1e21_V_per_m2": 8.29, "asymmetry": 0.39, "isotope": "61Ni", "quadrupole_coupling_size_MHz": 32.5, "highest_NQR_line_MHz": 16.6}, "Sb": {"Vzz_1e21_V_per_m2": 6.07, "asymmetry": 0.5, "Vzz_axis": "at 69° to its shortest bond (to Ni)", "isotope": "121Sb", "quadrupole_coupling_size_MHz": 79.7, "highest_NQR_line_MHz": 22.9}}}, "structure": {"cell": {"a": 7.861, "b": 4.292, "c": 11.473}, "sites": [["Y", "4c", 0.0363, 0.25, 0.1998], ["Y", "4c", 0.2845, 0.25, 0.9501], ["Ni", "4c", 0.4296, 0.25, 0.5238], ["Sb", "4c", 0.1653, 0.25, 0.6598]], "relaxed_in": "r²SCAN", "starting_structure": "a guess, made by putting other elements into another crystal's structure, and relaxing or resizing it with learned potentials"}, "ground_state": {"method": "r²SCAN", "program": "our DFT code", "energy_above_hull_meV_per_atom": 6, "magnetic_order": "ferromagnetic", "kind_of_order_is_decided_in_this_method": false}, "notes_on_the_results": {"notes": ["By Löwdin's projections, Sb's p orbital along the axis of Vzz holds 1.33 electrons, and the two across it 1.33 each on average. These counts move charge from anions to cations, so they compare only between sites with like neighbours, and to about 0.03 electron. In our tests an imbalance of under 0.2 electron followed the gradient poorly.", "At Y1, Y2 and Ni, a coarser mesh of k-points may change the gradient by up to a quarter, or by 0.04 × 10²¹ V/m² where it is small.", "Where the asymmetry is near 1, Vzz's sign and axis say little.", "The remaining notes are on the crystal's structure and ground state.", "The magnetic order is undecided, since a rougher run with opposed spins, which are slight within the atomic spheres, ended near or below parallel spins and wasn't followed up. DFT often gives a metal weak moments that the real one lacks, so this one's may not be real."]}, "run_times": {"this_property": ["Our DFT code, r²SCAN single point with electric field gradients, 2 runs (16 atoms, spin-polarised): 85 s (240 k-points) and 2.1 min (480 k-points) on 16 vCPUs (AMD EPYC).", "Our DFT code, r²SCAN single point (16 atoms, 240 k-points, spin-polarised): 2.0 min on 16 vCPUs (AMD EPYC).", "Together these used 89 vCPU-minutes."]}}